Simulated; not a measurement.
{"formula": "Gd2Zr2O7", "space_group": "P2_1/c", "property": "Bader charges", "method": {"name": "r²SCAN, with Bader's analysis of the density", "program": "our DFT code", "known_error": "In our tests on over 100 crystals, our DFT code's and VASP's mean charges of an element differed by 0.01 e in the median, and by about 0.3 e at most, in perchlorates, where our DFT code's match a calculation with all the electrons."}, "notes": ["Sites are numbered by element in the order of the structure's list, and are given only where an element's atoms differ by 0.05 e or more.", "A Bader charge is not an oxidation state: in a salt it's usually smaller, and in an alloy it also counts how the atoms share the space.", "Our own script averages the atoms' charges, and gives any maximum of the density on a bond between two like atoms of a non-metal or metalloid to those atoms.", "The remaining notes are on the crystal's structure and ground state.", "The gap in r²SCAN is typically 20 to 30% too narrow, by our tests.", "r²SCAN can choose the wrong magnetic order, or give one to a crystal that really has none."], "caution": "The crystal's structure or ground state is in some doubt; see the notes after the results.", "structure": {"cell": {"a": 7.233, "b": 6.78, "c": 12.784, "beta": 105.23}, "sites": [["Gd", "4e", 0.0299, 0.0926, 0.3591], ["Gd", "4e", 0.1795, 0.1379, 0.1111], ["Zr", "4e", 0.3071, 0.5889, 0.3884], ["Zr", "4e", 0.4414, 0.6083, 0.1066], ["O", "4e", 0.0655, 0.7366, 0.8287], ["O", "4e", 0.0873, 0.0853, 0.9212], ["O", "4e", 0.1812, 0.052, 0.5425], ["O", "4e", 0.2975, 0.1403, 0.2951], ["O", "4e", 0.3106, 0.596, 0.232], ["O", "4e", 0.4088, 0.5797, 0.5759], ["O", "4e", 0.453, 0.6592, 0.9394]], "relaxed_in": "r²SCAN", "starting_structure": "a calculated one from the Alexandria database"}, "values": {"mean_charges_e": {"Gd": 2.16, "Zr": 2.64, "O": -1.37}, "charges_of_unlike_sites_e": {"O1": -1.36, "O2": -1.4, "O3": -1.38, "O4": -1.35, "O5": -1.34, "O6": -1.42, "O7": -1.35}, "mean_basin_volumes_Å3": {"Gd": 14.8, "Zr": 10.6, "O": 14.3}}, "ground_state": {"method": "r²SCAN", "program": "our DFT code", "energy_above_hull_meV_per_atom": 98, "magnetic_order": "ferrimagnetic", "kind_of_order_is_decided_in_this_method": false}, "notes_on_the_results": {"notes": ["The remaining notes are on the crystal's structure and ground state.", "Another structure of this formula, one from the Materials Project in space group Fd-3m, lies 79 meV per atom below the crystal.", "The magnetic order is undecided, since the lowest states are too close to rank with confidence. Its opposed Gd moments are equal, as in an antiferromagnet, and it counts as ferrimagnetic only because no symmetry relates their sites."]}, "run_times": {"this_property": ["Our DFT code, r²SCAN single point with Bader charges (44 atoms, 72 k-points, spin-polarised): 4.4 min on 16 vCPUs (Intel Xeon)."]}}